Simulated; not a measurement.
{"formula": "AgCu3O2", "space_group": "R-3m", "property": "point defect", "of": {"defect": "Mg on Cu's site"}, "method": {"name": "r²SCAN supercell at one k-point, searched from several starting structures in PBEsol, corrected for its size, and set against HSE06's band edges", "program": "VASP 6.6.1, with our DFT code for the band edges and the permittivity, and pydefect 0.10.1 for the correction"}, "notes": ["Charges from +1 to −1 were calculated, in a supercell of 54 atoms whose images lie 9.8 Å apart. There, at one mean-value k-point, away from Γ, VASP relaxed nine defect structures with PBEsol, and then, with r²SCAN, the best at each charge that the defect held. A relaxation stops, often at its first step in the second functional, once it is predicted to gain under 4 meV more in the first or 8 meV in the second, and that gain is counted. One that runs out of steps may have up to 50 meV left. The size correction (after Kumagai and Oba) uses a static permittivity of 7.6 to 10.5 by axis.", "The remaining notes are on the crystal's structure and ground state.", "r²SCAN binds monovalent Cu in oxides too weakly against divalent Cu and the metal, by about 0.1 eV for each Cu atom in our test against measurement. So it makes Cu₂O unstable against CuO and Cu, though the real one is stable.", "r²SCAN puts Cu's and Ag's filled d levels too high, so such a compound's gap is typically 0.8 to 1.5 eV too narrow, and can close."], "caution": "Some of these results are doubtful; see the notes after them.", "values": {"host_band_gap_eV": 1.95, "stable_charges": [1, 0], "further_charges_may_be_stable": true, "transition_levels": [{"charges": "+1/0", "above_valence_band_eV": 1.81, "below_conduction_band_eV": 0.14, "kind": "probably a shallow donor"}], "formation_energy_with_fermi_level_at_valence_band_top_eV": {"+1": 1.54, "0": 3.34}, "formation_energy_with_fermi_level_in_mid_gap_eV": 2.51, "growth_for_these_energies": {"favours_the_defect": "most", "chemical_potentials_from_elements_at_0_K_eV": {"Mg": -4.4, "Cu": 0.0}, "in_equilibrium_with": ["the phases into which the crystal would decompose, in its place", "solid CuO from the Materials Project", "solid MgO from the Materials Project"]}, "unpaired_electrons": {"+1": 0, "0": 1}}, "structure": {"cell": {"a": 5.671, "c": 9.123}, "sites": [["Ag", "3a", 0, 0, 0], ["Cu", "9e", 0.5, 0, 0], ["O", "6c", 0, 0, 0.2457]], "relaxed_in": "r²SCAN", "starting_structure": "a calculated one from the Open Quantum Materials Database"}, "ground_state": {"method": "r²SCAN", "program": "our DFT code", "energy_above_hull_meV_per_atom": 77, "magnetic_order": "none"}, "notes_on_the_results": {"notes": ["Aligned by the mean electrostatic potential, HSE06's valence-band top lies 0.75 eV below r²SCAN's, and its conduction-band bottom 0.30 eV above r²SCAN's, whose gap is 0.91 eV with the supercell's settings. Unless it is said below, a deep level stays put while those edges move, so its depth changes by that edge's shift.", "At a charge of 0 the electron has a wide orbital made of the band's own states, so that electron's energy is counted from the conduction-band bottom, and moves with it from r²SCAN to HSE06.", "At a charge of +1, it has 2 O at 1.87 to 1.91 Å, where Cu had 2 O at 1.82 Å, and lies 0.7 Å off the site. At a charge of 0, with one unpaired electron and 34% of the atoms' spin on six Cu, it has 2 O at 1.90 to 1.93 Å, where Cu had 2 O at 1.82 Å, and lies 0.7 Å off the site.", "These energies put the crystal 77 meV per atom above its competing phases of other formulas, so it is taken as level with them, which narrows the chemical potentials' range or fixes them.", "At a charge of −1 the extra electrons spread widely from each of the search's usual starting structures that settled in PBEsol, whose conduction band lies too low. So two distorted starting structures were relaxed again at a k-point where that band lies 0.26 eV higher. None gave a settled structure with those electrons localised in the gap. A DX centre isn't ruled out.", "With the Fermi level at the valence-band top, the formation energy is 5.54 eV at a charge of −1. By these runs that charge is never stable, and in a larger cell the defect may not keep it.", "O₂ is taken as no richer than at 1000 K and 1 bar, and all else is at 0 K. No growth is in equilibrium with so unstable a crystal. Its own atoms' chemical potentials are on average 0.08 eV higher than those that are used, and one element's may be many times that, which would shift the formation energies, but not the levels.", "The level (+1/0) is probably shallow, since nearly all of its depth is the correction for the cell's size. Only the nearest neighbours are listed, so longer bonds may be left out.", "The remaining notes are on the crystal's structure and ground state.", "The crystal's relaxation moved far from the starting structure."], "on_the_method": {"known_error": "Twenty donors' levels were 0.15 eV from measured ones on average, but the seven deeper than 0.1 eV were 0.4 off and the worst 1.4; formation energies were 0.5 eV off for Schottky and Frenkel pairs, nearly all in halides, and a like calculation of neutral oxygen vacancies was 0.8 eV off."}}, "run_times": {"this_property": ["Our DFT code, r²SCAN single point (6 atoms, 5×5×5 k-mesh): 5 s on 4 vCPUs (Intel Xeon).", "Our DFT code, HSE06 single point with band energies (6 atoms, 175 k-points, bands at 4 k-points): 43 s on 16 vCPUs (AMD EPYC).", "Our DFT code, r²SCAN single point with band energies (6 atoms, 200 k-points, bands at 4 k-points): 5 s on 4 vCPUs (Intel Xeon).", "Our DFT code, r²SCAN DFPT Γ-point phonons, permittivity and Born charges with their ground state (6 atoms, 7×7×7 k-mesh, further k-points of its own for the field's response): 22 s on 16 vCPUs (AMD EPYC).", "pydefect, finite-size charge corrections, 9 runs: 2 s each on 4 vCPUs (AMD EPYC), summing to 18 s.", "Its runs, timed or not, include those on the perfect crystal, and any on an element, but not those behind its hull of competing phases."]}}